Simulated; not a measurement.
{"series": "AlN with 6 X on cation sites and 2 cation vacancies, in a cell of 48 formula units, stress-free", "what_changes": "the element X", "about": "These values are gathered from the members' own records, and the series may have further members that aren't given here. A pair of members is compared in the methods that have both. The methods disagree on it if two put it in opposite orders, each by more than any stated margin, and it's otherwise too close to tell if one is within that margin. Signs are counted likewise. A percentage is null where the mean size is within the margin. Agreement between methods doesn't show that they're right.", "quantities": [{"quantity": "the rock salt phase's energy over the wurtzite phase's, in meV per formula unit", "methods_and_checks": ["DFT, from structures that the learned potential PET-MAD proposed. Each semilocal functional has its own relaxations, and any other method is a single point on those of r²SCAN+rVV10. Rock salt's cations are always quasi-random. The nearest checks against measurements follow, for r²SCAN+rVV10. The dopant's share past which rock salt is lower than wurtzite, against where it first appears in films: 33% off on 4 values (mark 25%). This missed our marks. It's 49% against 35 to 40% in AlScN, 37% against 58% in ZnMgO, and 19% against 30% in AlCrN."], "members": [{"member": "Hf", "r²SCAN+rVV10": 204.7, "r²SCAN": 247.2, "PBEsol": 121.6, "LDA": 107.9, "HSE06": 203.1}, {"member": "Zr", "r²SCAN+rVV10": 221.6, "r²SCAN": 262.9, "PBEsol": 133.1, "LDA": 120.0, "HSE06": 215.1}, {"member": "Si", "r²SCAN+rVV10": 319.5, "r²SCAN": 360.7, "PBEsol": 219.5, "LDA": 204.0, "HSE06": 308.3}, {"member": "Ge", "r²SCAN+rVV10": 335.9, "r²SCAN": 378.8, "PBEsol": 246.5, "LDA": 233.6, "HSE06": 336.2}], "agreement": {"margin": 2.0, "all methods": {"on_each_member's_sign": {"agree": 4, "disagree": 0}, "on_each_pair's_order": {"agree": 6, "disagree": 0}}, "r²SCAN against r²SCAN+rVV10": {"on_each_member's_sign": {"agree": 4, "disagree": 0}, "on_each_pair's_order": {"agree": 6, "disagree": 0}, "mean_difference": 42.0, "mean_absolute_difference_as_percent_of_the_mean_size": 15.5, "mean_absolute_difference_in_changes_between_members_as_percent_of_their_mean_size": 1.3}, "PBEsol against r²SCAN+rVV10": {"on_each_member's_sign": {"agree": 4, "disagree": 0}, "on_each_pair's_order": {"agree": 6, "disagree": 0}, "mean_difference": -90.2, "mean_absolute_difference_as_percent_of_the_mean_size": 33.4, "mean_absolute_difference_in_changes_between_members_as_percent_of_their_mean_size": 10.5}, "LDA against r²SCAN+rVV10": {"on_each_member's_sign": {"agree": 4, "disagree": 0}, "on_each_pair's_order": {"agree": 6, "disagree": 0}, "mean_difference": -104.0, "mean_absolute_difference_as_percent_of_the_mean_size": 38.5, "mean_absolute_difference_in_changes_between_members_as_percent_of_their_mean_size": 11.6}, "HSE06 against r²SCAN+rVV10": {"on_each_member's_sign": {"agree": 4, "disagree": 0}, "on_each_pair's_order": {"agree": 6, "disagree": 0}, "mean_difference": -4.75, "mean_absolute_difference_as_percent_of_the_mean_size": 1.8, "mean_absolute_difference_in_changes_between_members_as_percent_of_their_mean_size": 8.0}}}, {"quantity": "the wurtzite phase's gap, in eV", "methods_and_checks": ["DFT, from structures that the learned potential PET-MAD proposed. Each semilocal functional has its own relaxations, and any other method is a single point on those of r²SCAN+rVV10. The gap counts a defect's level. The nearest checks against measurements follow. The HSE06 gap, against AlScN, AlBN, AlYN and ZnMgO films: 12% off on 13 values (mark 10%); the changes are 39% off; 7 of 8 go the right way. This missed our marks."], "members": [{"member": "Hf", "r²SCAN+rVV10": 3.17, "r²SCAN": 3.2, "PBEsol": 2.72, "LDA": 2.67, "HSE06": 4.0}, {"member": "Zr", "r²SCAN+rVV10": 2.8, "r²SCAN": 2.82, "PBEsol": 2.39, "LDA": 2.36, "HSE06": 3.63}, {"member": "Si", "r²SCAN+rVV10": 3.4, "r²SCAN": 3.4, "PBEsol": 2.74, "LDA": 3.0, "HSE06": 4.19}, {"member": "Ge", "r²SCAN+rVV10": 2.79, "r²SCAN": 2.79, "PBEsol": 2.19, "LDA": 2.42, "HSE06": 3.64}], "agreement": {"margin": 0.03, "all methods": {"on_each_member's_sign": {"agree": 4, "disagree": 0}, "on_each_pair's_order": {"agree": 4, "disagree": 1, "too_close_to_tell": 1}}, "r²SCAN against r²SCAN+rVV10": {"on_each_member's_sign": {"agree": 4, "disagree": 0}, "on_each_pair's_order": {"agree": 5, "disagree": 0, "too_close_to_tell": 1}, "mean_difference": 0.0125, "mean_absolute_difference_as_percent_of_the_mean_size": 0.4, "mean_absolute_difference_in_changes_between_members_as_percent_of_their_mean_size": 5.0}, "PBEsol against r²SCAN+rVV10": {"on_each_member's_sign": {"agree": 4, "disagree": 0}, "on_each_pair's_order": {"agree": 4, "disagree": 0, "too_close_to_tell": 2}, "mean_difference": -0.53, "mean_absolute_difference_as_percent_of_the_mean_size": 17.4, "mean_absolute_difference_in_changes_between_members_as_percent_of_their_mean_size": 40.9}, "LDA against r²SCAN+rVV10": {"on_each_member's_sign": {"agree": 4, "disagree": 0}, "on_each_pair's_order": {"agree": 5, "disagree": 0, "too_close_to_tell": 1}, "mean_difference": -0.427, "mean_absolute_difference_as_percent_of_the_mean_size": 14.1, "mean_absolute_difference_in_changes_between_members_as_percent_of_their_mean_size": 19.5}, "HSE06 against r²SCAN+rVV10": {"on_each_member's_sign": {"agree": 4, "disagree": 0}, "on_each_pair's_order": {"agree": 5, "disagree": 0, "too_close_to_tell": 1}, "mean_difference": 0.825, "mean_absolute_difference_as_percent_of_the_mean_size": 27.1, "mean_absolute_difference_in_changes_between_members_as_percent_of_their_mean_size": 8.2}}}, {"quantity": "the barrier to uniform reversal by the layered hexagonal structure, in meV per formula unit", "methods_and_checks": ["DFT, from structures that the learned potential PET-MAD proposed. Each semilocal functional has its own relaxations, and any other method is a single point on those of r²SCAN+rVV10. A barrier is its top over the starting state, so it leaves out the larger climb from any lower structure on the way. Barriers have no measured values. The nearest checks against measurements follow, for r²SCAN+rVV10. The steepest slope of a uniform reversal's energy against its polarisation, in stress-free cells, against alloy films' coercive fields: 4.0 times as large on 9 values (mark 50%). This missed our marks. In clamped AlScN it's 6 times. Films switch by nuclei and moving walls. That slope's relative changes, against those of coercive fields: the changes are 39% off; 12 of 14 go the right way. This met our marks."], "members": [{"member": "Hf", "r²SCAN+rVV10": 139.1, "r²SCAN": 148.2, "PBEsol": 108.6, "LDA": 106.1, "HSE06": 137.9}, {"member": "Zr", "r²SCAN+rVV10": 149.3, "r²SCAN": 158.2, "PBEsol": 115.4, "LDA": 113.5, "HSE06": 144.6}, {"member": "Si", "r²SCAN+rVV10": 222.6, "r²SCAN": 232.5, "PBEsol": 186.4, "LDA": 183.7, "HSE06": 219.6}, {"member": "Ge", "r²SCAN+rVV10": 226.5, "r²SCAN": 236.9, "PBEsol": 193.1, "LDA": 191.6, "HSE06": 225.2}], "agreement": {"margin": 2.0, "all methods": {"on_each_member's_sign": {"agree": 4, "disagree": 0}, "on_each_pair's_order": {"agree": 6, "disagree": 0}}, "r²SCAN against r²SCAN+rVV10": {"on_each_member's_sign": {"agree": 4, "disagree": 0}, "on_each_pair's_order": {"agree": 6, "disagree": 0}, "mean_difference": 9.57, "mean_absolute_difference_as_percent_of_the_mean_size": 5.2, "mean_absolute_difference_in_changes_between_members_as_percent_of_their_mean_size": 1.6}, "PBEsol against r²SCAN+rVV10": {"on_each_member's_sign": {"agree": 4, "disagree": 0}, "on_each_pair's_order": {"agree": 6, "disagree": 0}, "mean_difference": -33.5, "mean_absolute_difference_as_percent_of_the_mean_size": 18.2, "mean_absolute_difference_in_changes_between_members_as_percent_of_their_mean_size": 5.2}, "LDA against r²SCAN+rVV10": {"on_each_member's_sign": {"agree": 4, "disagree": 0}, "on_each_pair's_order": {"agree": 6, "disagree": 0}, "mean_difference": -35.7, "mean_absolute_difference_as_percent_of_the_mean_size": 19.3, "mean_absolute_difference_in_changes_between_members_as_percent_of_their_mean_size": 5.5}, "HSE06 against r²SCAN+rVV10": {"on_each_member's_sign": {"agree": 4, "disagree": 0}, "on_each_pair's_order": {"agree": 6, "disagree": 0}, "mean_difference": -2.55, "mean_absolute_difference_as_percent_of_the_mean_size": 1.4, "mean_absolute_difference_in_changes_between_members_as_percent_of_their_mean_size": 3.6}}}, {"quantity": "the barrier on the lowest free path found, in meV per formula unit", "methods_and_checks": ["DFT, from structures that the learned potential PET-MAD proposed. Each semilocal functional has its own relaxations, and any other method is a single point on those of r²SCAN+rVV10. A barrier is its top over the starting state, so it leaves out the larger climb from any lower structure on the way. On a free path the rows of atoms needn't reverse in step, so its barrier depends on the cell's size. The main method is r²SCAN+rVV10. The other methods have only the saddle that is highest in the main one. Barriers have no measured values. The nearest checks against measurements follow, for r²SCAN+rVV10. The steepest slope of a uniform reversal's energy against its polarisation, in stress-free cells, against alloy films' coercive fields: 4.0 times as large on 9 values (mark 50%). This missed our marks. In clamped AlScN it's 6 times. Films switch by nuclei and moving walls. That slope's relative changes, against those of coercive fields: the changes are 39% off; 12 of 14 go the right way. This met our marks."], "members": [{"member": "Hf", "r²SCAN+rVV10": 69.6, "r²SCAN": 66.4, "PBEsol": 67.6, "LDA": 70.8, "HSE06": 66.6}, {"member": "Zr", "r²SCAN+rVV10": 67.0, "r²SCAN": 64.6, "PBEsol": 65.8, "LDA": 68.1, "HSE06": 65.1}, {"member": "Si", "r²SCAN+rVV10": 82.3, "r²SCAN": 79.4, "PBEsol": 80.0, "LDA": 83.0, "HSE06": 80.2}, {"member": "Ge", "r²SCAN+rVV10": 83.9, "r²SCAN": 80.5, "PBEsol": 81.6, "LDA": 84.0, "HSE06": 80.1}], "agreement": {"margin": 2.0, "all methods": {"on_each_member's_sign": {"agree": 4, "disagree": 0}, "on_each_pair's_order": {"agree": 4, "disagree": 0, "too_close_to_tell": 2}}, "r²SCAN against r²SCAN+rVV10": {"on_each_member's_sign": {"agree": 4, "disagree": 0}, "on_each_pair's_order": {"agree": 4, "disagree": 0, "too_close_to_tell": 2}, "mean_difference": -2.97, "mean_absolute_difference_as_percent_of_the_mean_size": 3.9, "mean_absolute_difference_in_changes_between_members_as_percent_of_their_mean_size": 5.2}, "PBEsol against r²SCAN+rVV10": {"on_each_member's_sign": {"agree": 4, "disagree": 0}, "on_each_pair's_order": {"agree": 4, "disagree": 0, "too_close_to_tell": 2}, "mean_difference": -1.95, "mean_absolute_difference_as_percent_of_the_mean_size": 2.6, "mean_absolute_difference_in_changes_between_members_as_percent_of_their_mean_size": 5.7}, "LDA against r²SCAN+rVV10": {"on_each_member's_sign": {"agree": 4, "disagree": 0}, "on_each_pair's_order": {"agree": 5, "disagree": 0, "too_close_to_tell": 1}, "mean_difference": 0.775, "mean_absolute_difference_as_percent_of_the_mean_size": 1.0, "mean_absolute_difference_in_changes_between_members_as_percent_of_their_mean_size": 5.8}, "HSE06 against r²SCAN+rVV10": {"on_each_member's_sign": {"agree": 4, "disagree": 0}, "on_each_pair's_order": {"agree": 4, "disagree": 0, "too_close_to_tell": 2}, "mean_difference": -2.7, "mean_absolute_difference_as_percent_of_the_mean_size": 3.6, "mean_absolute_difference_in_changes_between_members_as_percent_of_their_mean_size": 10.4}}}, {"quantity": "the polarisation that reverses by the layered hexagonal structure, in μC/cm²", "methods_and_checks": ["DFT, from structures that the learned potential PET-MAD proposed. Each semilocal functional has its own relaxations, and any other method is a single point on those of r²SCAN+rVV10. The nearest checks against measurements follow, for r²SCAN+rVV10. The polarisation, against the remanent one of AlScN, AlBN, AlYN, AlGdN, GaScN and ZnMgO films: 7% off on 15 values (mark 10%); the changes are 37% off; 6 of 6 go the right way. This met our marks."], "members": [{"member": "Hf", "r²SCAN+rVV10": 118.0, "r²SCAN": 118.4, "PBEsol": 116.3, "LDA": 117.5}, {"member": "Zr", "r²SCAN+rVV10": 117.4, "r²SCAN": 117.8, "PBEsol": 115.6, "LDA": 116.7}, {"member": "Si", "r²SCAN+rVV10": 137.0, "r²SCAN": 136.7, "PBEsol": 135.8, "LDA": 137.8}, {"member": "Ge", "r²SCAN+rVV10": 135.0, "r²SCAN": 134.7, "PBEsol": 133.8, "LDA": 135.9}], "agreement": {"margin": 0.3, "all methods": {"on_each_member's_sign": {"agree": 4, "disagree": 0}, "on_each_pair's_order": {"agree": 6, "disagree": 0}}, "r²SCAN against r²SCAN+rVV10": {"on_each_member's_sign": {"agree": 4, "disagree": 0}, "on_each_pair's_order": {"agree": 6, "disagree": 0}, "mean_difference": 0.05, "mean_absolute_difference_as_percent_of_the_mean_size": 0.3, "mean_absolute_difference_in_changes_between_members_as_percent_of_their_mean_size": 3.7}, "PBEsol against r²SCAN+rVV10": {"on_each_member's_sign": {"agree": 4, "disagree": 0}, "on_each_pair's_order": {"agree": 6, "disagree": 0}, "mean_difference": -1.47, "mean_absolute_difference_as_percent_of_the_mean_size": 1.2, "mean_absolute_difference_in_changes_between_members_as_percent_of_their_mean_size": 3.0}, "LDA against r²SCAN+rVV10": {"on_each_member's_sign": {"agree": 4, "disagree": 0}, "on_each_pair's_order": {"agree": 6, "disagree": 0}, "mean_difference": 0.125, "mean_absolute_difference_as_percent_of_the_mean_size": 0.6, "mean_absolute_difference_in_changes_between_members_as_percent_of_their_mean_size": 8.0}}}]}